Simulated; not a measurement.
{"formula": "MnSn3Te4", "space_group": "Cmmm", "property": "magnetic moments under pressure", "method": {"name": "r²SCAN+rVV10, from cells of slightly less and more volume with the shape and atoms relaxed, at 0 K", "program": "dft", "known_error": "In our tests of r²SCAN on three strongly magnetic metals, the net moment's fall with pressure was within 12% of the measured one in two of them, but three times too small in YFe₂, and in 29 crystals whose d ln m/d ln V was 1 or more, another meta-GGA found no magnetic order in half, and typically differed by a factor of two in the rest."}, "notes": ["The values leave out spin–orbit coupling.", "The remaining notes are on the crystal's structure and ground state.", "r²SCAN+rVV10 can give a metal moments that are too large, or that the real one lacks, and can choose the wrong order."], "caution": "The crystal's structure or ground state is in some doubt; see the notes after the results.", "values": {"log_moment_slope_with_log_volume": 0.16, "hydrostatic_bulk_modulus_GPa": 48.9}, "structure": {"cell": {"a": 8.782, "b": 12.381, "c": 4.392}, "sites": [["Mn", "2a", 0, 0, 0], ["Sn", "2b", 0.5, 0, 0], ["Sn", "4f", 0.25, 0.25, 0.5], ["Te", "4h", 0.2316, 0, 0.5], ["Te", "4i", 0, 0.239, 0]], "relaxed_in": "r²SCAN+rVV10", "starting_structure": "a calculated one from the Alexandria database"}, "ground_state": {"method": "r²SCAN+rVV10", "program": "dft", "energy_above_hull_meV_per_atom": 37, "magnetic_order": "antiferromagnetic"}, "notes_on_the_results": {"notes": ["With 2% less and more volume (steps of 0.02 in ln V), and the shape and atoms relaxed, in the same magnetic order, the pressure changes by +1.02 and −0.94 GPa, which is a bulk modulus of 48.9 GPa. Each 1% of volume changes a by 0.34%, b by 0.34% and c by 0.33%.", "The integral of the spin density's size, which is 0.61 μB per atom, changes by −0.32% when squeezed and by +0.30% when stretched, so d ln m/d ln V is 0.16.", "The remaining notes are on the crystal's structure and ground state.", "The ground state's bands, in r²SCAN+rVV10, touch or overlap only slightly, and that functional can close a real gap."]}, "run_times": {"this_property": ["r²SCAN+rVV10 relaxation in a fixed cell, 7 runs (16 atoms, 196 k-points, spin-polarised): from 28 s (1 step) to 1.7 min (2 steps) on 16 vCPUs, summing to 5.6 min."]}}